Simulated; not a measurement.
{"formula": "Sr3LaCr2Mo2O12", "space_group": "Pm", "property": "band gap", "method": {"name": "HSE06, without phonons or spin–orbit coupling", "program": "dft", "known_error": "In our tests on 44 magnetic insulators of 3d metals, HSE06 missed the measured gap, mostly an edge of absorption, by 0.7 eV on average, and was usually too wide."}, "notes": ["Those differ slightly, which adds to the error of any difference between the runs, and can by itself fail a check.", "Whether the gap is direct is left open, since the calculated cell is nearly 2 copies of a smaller one, whose bands it folds together.", "An atomic sphere holds only a third to three quarters of a 4d or 5d ion's spin.", "The remaining notes are on the crystal's structure and ground state.", "The gap in r²SCAN+U may be too narrow, but a U on Mo or W can also open a gap in a crystal that is really a metal.", "r²SCAN+U can choose the wrong magnetic order, or give one to a crystal that really has none."], "caution": "Some of these results are doubtful; see the notes after them.", "structure": {"cell": {"a": 5.616, "b": 5.566, "c": 7.787, "beta": 90.37}, "sites": [["Sr", "1a", 0, 0, 0], ["Sr", "1a", 0.0051, 0, 0.497], ["Sr", "1b", 0.4949, 0.5, 0.499], ["La", "1b", 0.5036, 0.5, 0.0006], ["Cr", "1a", 0.5002, 0, 0.2483], ["Cr", "1b", 1.0001, 0.5, 0.7491], ["Mo", "1a", 0.4987, 0, 0.7469], ["Mo", "1b", 1.0013, 0.5, 0.2511], ["O", "1a", 0.4535, 0, 0.994], ["O", "1a", 0.5491, 0, 0.5062], ["O", "1b", 0.0713, 0.5, 0.9954], ["O", "1b", 0.9412, 0.5, 0.5038], ["O", "2c", 0.251, 0.2509, 0.7239], ["O", "2c", 0.2564, 0.249, 0.2719], ["O", "2c", 0.7419, 0.2516, 0.2174], ["O", "2c", 0.7448, 0.2557, 0.7851]], "relaxed_in": "r²SCAN+U (U = 1 eV on Cr and 2.7 eV on Mo)", "starting_structure": "a calculated one from the Materials Project"}, "values": {"band_gap_eV": 0.67, "gap_type": null, "least_direct_gap_eV": null, "sizes_of_the_largest_moments_within_atomic_spheres_μB": {"Cr": 2.35, "Mo": 0.98}}, "ground_state": {"method": "r²SCAN+U", "program": "dft", "energy_above_hull_meV_per_atom": 15, "band_gap_eV": 0.45, "magnetic_order": "ferrimagnetic"}, "notes_on_the_results": {"notes": ["HSE06 can hold up moments and open a false gap in a compound of a 4d or 5d metal that is really a metal, as many ruthenates and molybdates are."]}, "run_times": {"this_property": ["HSE06 single point with band energies (20 atoms, 36 k-points, bands at 10 k-points, spin-polarised): 2.5 min on 16 vCPUs (AMD EPYC).", "PBEsol+U single point, 2 runs (20 atoms, 12 k-points, spin-polarised): 15 to 16 s each on 4 vCPUs (AMD EPYC).", "PBEsol+U search for the lowest filling of the orbitals (20 atoms, 12 k-points, spin-polarised, light settings): 1.9 min on 4 vCPUs (AMD EPYC).", "HSE06 single point with band energies (20 atoms, 36 k-points, bands at 10 k-points, spin-polarised): 8.0 min on 16 vCPUs (AMD EPYC).", "Together these used 3.0 vCPU-hours."]}}